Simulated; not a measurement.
{"formula": "La4CoAu3", "space_group": "P4/mmm", "property": "plasma frequency and Fermi velocity", "method": {"name": "r²SCAN", "program": "The DFT code and BoltzTraP2 26.3.1", "known_error": "In our tests on 28 metals, its plasma frequencies missed the measured ones by 13% in the median and were mostly too high, most of all in the magnets Fe and FeSn, at 1.7 and 2.6 times the measured."}, "notes": ["BoltzTraP2 interpolated the bands from 950 irreducible k-points. The sums over the Fermi surface are at 300 K, without spin–orbit coupling. The plasma frequency is Drude's, unscreened. All electrons are taken to have one mean free path λ, which isn't calculated. Correlations that make electrons heavier are left out.", "These are the figures of the magnetic order that is given, and can change much with that order.", "The remaining notes are on the crystal's structure and ground state.", "r²SCAN puts the magnetic metals Cr, Fe and Co too low in energy beside many of their compounds, so one that has been made can seem unstable, most of all where that element is among its competing phases.", "r²SCAN can give a metal moments that are too large, or that the real one lacks, and can choose the wrong order."], "structure": {"cell": {"a": 3.712, "c": 15.046}, "sites": [["La", "2g", 0, 0, 0.1153], ["La", "2g", 0, 0, 0.3724], ["Co", "1c", 0.5, 0.5, 0], ["Au", "1d", 0.5, 0.5, 0.5], ["Au", "2h", 0.5, 0.5, 0.2443]], "relaxed_in": "r²SCAN", "starting_structure": "a guess, made by putting other elements into a known structure and scaling its cell"}, "values": {"plasma_frequency_eV": 3.88, "rms_fermi_velocity_1e5_m_per_s": 4.18, "resistivity_times_mean_free_path_1e-16_ohm_m2": 15.1, "lowest_plasma_frequency_eV": 2.71, "highest_plasma_frequency_eV": 4.35, "resistivity_times_mean_free_path_along_best_axis_1e-16_ohm_m2": 12.2, "resistivity_times_mean_free_path_along_worst_axis_1e-16_ohm_m2": 29.1}, "ground_state": {"method": "r²SCAN", "program": "dft", "energy_above_hull_meV_per_atom": 85, "magnetic_order": "antiferromagnetic"}, "notes_on_the_results": {"notes": ["The plasma frequency is 4.35 eV in the ab plane and 2.71 along c, with a root mean square of 3.88. On their own k-mesh, these sums have 0.86 states per eV and atom at the Fermi level.", "The resistivity times λ is 12.2 × 10⁻¹⁶ Ω m² in the ab plane and 29.1 along c, with a harmonic mean of 15.1."]}, "run_times": {"this_property": ["r²SCAN single point with band energies, 12 runs (16 atoms, 242 k-points, spin-polarised): from 51 s (bands at 36 k-points) to 3.5 min (bands at 320 k-points) on 16 vCPUs (AMD EPYC), summing to 28 min.", "BoltzTraP2, band interpolation and Boltzmann transport, 5 runs (16 atoms, 30 bands): from 4 s (84 irreducible k-points) to 22 s (950 irreducible k-points) on 4 vCPUs, summing to 48 s.", "Together these used 7.5 vCPU-hours."]}}